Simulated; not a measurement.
{"formula": "FeCr2Ti3(PO4)6", "space_group": "P1", "property": "orbital make-up of the electronic states", "method": {"name": "r²SCAN+U (U = 2.5 eV on Fe, 1 eV on Cr and 1.4 eV on Ti), with Löwdin's projections of the states", "program": "our DFT code", "known_error": "In our tests on eleven compounds of Cr to Ni, VASP's U, which acts on other orbitals than our DFT code's, gave the d states 1 to 9 points more of the valence edge, in one made the lowest empty state another band's, and moved the d states' centre up by up to 0.4 eV and the anion's p down by up to 0.6 in the five where those were compared, while another choice of orbitals often changes a share by 10 to 60% of itself."}, "notes": ["Our DFT code projects the states on free atoms' orbitals, made orthogonal by Löwdin's method, and our own script averages over energy, so counts and shares are approximate.", "A shell's centre is the mean energy of the middle 80% of its filled states, over all its element's atoms, and its marks are the means around their 10% and 90% points. Its count includes its share of the bonds, so a formally empty shell has one too.", "What a shell has below the lowest energy that is counted, as in the 2s bands of N, O and F, is left out, so its count can be short.", "Energies are from the valence-band top, and states are counted down to −12 eV. A shell may have gaps between its marks, so its centre is a mean and needn't be a level. Weight in a distant band can pull a mark far out, and the centre too.", "The U lowers the filled states of the shell that it acts on and raises the empty ones, so these figures depend on its size.", "The shares of the highest filled and the lowest empty state are means over any states that are degenerate with them. Those within 0.3 eV can differ, since a flatter band nearby can outweigh that state.", "The rest of the states lies in shells that aren't named, such as most elements' outer s, or in no orbital, as between the atoms. Most metals' empty p shells aren't projected on, so their neighbours' counts and shares take in part of that weight.", "The remaining notes are on the crystal's structure and ground state.", "In our tests on oxides, the gap in r²SCAN with a U missed measured ones by 0.5 eV on average, and was about as often too wide as too narrow.", "r²SCAN+U can choose the wrong magnetic order, or give one to a crystal that really has none.", "With a U, an order of the d orbitals can distort a crystal far more than it really does."], "caution": "The crystal's structure or ground state is in some doubt; see the notes after the results.", "structure": {"cell": {"a": 8.433, "b": 8.438, "c": 8.612, "alpha": 118.36, "beta": 91.71, "gamma": 118.9}, "sites": [["Fe", "1a", 0, 0, 0], ["Cr", "1a", 0.14, 0.718, 0.8621], ["Cr", "1a", 0.6413, 0.7139, 0.3563], ["Ti", "1a", 0.2817, 0.4208, 0.7116], ["Ti", "1a", 0.4956, 0.0029, 0.5039], ["Ti", "1a", 0.7858, 0.4135, 0.2072], ["P", "1a", 0.0945, 0.9141, 0.5989], ["P", "1a", 0.191, 0.5028, 0.1052], ["P", "1a", 0.3985, 0.229, 0.3241], ["P", "1a", 0.5875, 0.9129, 0.8181], ["P", "1a", 0.6886, 0.4959, 0.8935], ["P", "1a", 0.8899, 0.1927, 0.3947], ["O", "1a", 0.0238, 0.5105, 0.1699], ["O", "1a", 0.0543, 0.3761, 0.5853], ["O", "1a", 0.1003, 0.8795, 0.7557], ["O", "1a", 0.1363, 0.1398, 0.6671], ["O", "1a", 0.1729, 0.2969, 0.0481], ["O", "1a", 0.1899, 0.5355, 0.9419], ["O", "1a", 0.2383, 0.0428, 0.1403], ["O", "1a", 0.2475, 0.8986, 0.5137], ["O", "1a", 0.341, 0.3487, 0.4867], ["O", "1a", 0.3867, 0.6961, 0.2685], ["O", "1a", 0.3903, 0.7401, 0.8094], ["O", "1a", 0.4844, 0.1345, 0.3844], ["O", "1a", 0.5225, 0.5165, 0.8541], ["O", "1a", 0.5491, 0.884, 0.6275], ["O", "1a", 0.5577, 0.4066, 0.3017], ["O", "1a", 0.6298, 0.2662, 0.7404], ["O", "1a", 0.6365, 0.1362, 0.9824], ["O", "1a", 0.709, 0.5252, 0.0849], ["O", "1a", 0.7299, 0.0305, 0.4323], ["O", "1a", 0.742, 0.8794, 0.8408], ["O", "1a", 0.8254, 0.3139, 0.3491], ["O", "1a", 0.8788, 0.6591, 0.8959], ["O", "1a", 0.8968, 0.7403, 0.4392], ["O", "1a", 0.9402, 0.0644, 0.2426]], "relaxed_in": "r²SCAN+U (U = 2.5 eV on Fe, 1 eV on Cr and 1.4 eV on Ti)", "starting_structure": "a calculated one from the Materials Project"}, "values": {"filled_shells": {"Fe 3d": {"electrons_per_atom": 6.1, "centre_eV": -3.4, "lower_mark_eV": -6.7, "upper_mark_eV": -0.3}, "Cr 3d": {"electrons_per_atom": 4.3, "centre_eV": -2.08, "lower_mark_eV": -6.0, "upper_mark_eV": -0.4}, "Ti 3d": {"electrons_per_atom": 1.9, "centre_eV": -6.52, "lower_mark_eV": -9.8, "upper_mark_eV": -3.6}, "P 3p": {"electrons_per_atom": 1.0, "centre_eV": -7.76, "lower_mark_eV": -9.0, "upper_mark_eV": -4.8}, "O 2p": {"electrons_per_atom": 5.0, "centre_eV": -5.55, "lower_mark_eV": -9.1, "upper_mark_eV": -3.1}}, "shares_within_0.3_eV_of_the_valence_band_top_percent": {"Fe 3d": 44, "Cr 3d": 38, "O 2p": 9, "Ti 3d": 4, "P 3p": 1, "the rest": 5}, "shares_within_0.3_eV_of_the_conduction_band_bottom_percent": {"Ti 3d": 81, "O 2p": 11, "P 3p": 2, "Cr 3d": 1, "the rest": 4}, "shares_of_the_highest_filled_state_percent": {"Fe 3d": 89, "O 2p": 5, "Ti 3d": 3, "Cr 3d": 1, "the rest": 2}, "shares_of_the_lowest_empty_state_percent": {"Ti 3d": 85, "O 2p": 8, "P 3p": 1, "Cr 3d": 1, "the rest": 5}, "other_spins_edge_below_the_valence_band_top_eV": 0.09, "other_spins_edge_above_the_conduction_band_bottom_eV": 0.01, "top_and_bottom_have_opposite_spins": true}, "ground_state": {"method": "r²SCAN+U", "program": "our DFT code", "energy_above_hull_meV_per_atom": 48, "magnetic_order": "ferromagnetic", "kind_of_order_is_decided_in_this_method": false}, "notes_on_the_results": {"notes": ["The remaining notes are on the crystal's structure and ground state.", "The crystal's relaxation began in space group R3 with 36 atoms in the primitive cell, and didn't keep that symmetry.", "The magnetic order is undecided, since the lowest states are too close to rank with confidence.", "The electrons with a U may settle in several states, and this is the lowest that a search found in this cell."]}, "run_times": {"this_property": ["Our DFT code, r²SCAN+U single point with density of states (36 atoms, 100 k-points, 576-point k-mesh for the density of states, spin-polarised): 14 min on 16 vCPUs (AMD EPYC)."]}}